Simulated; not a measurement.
{"formula": "Pd3Pt2Cu6", "space_group": "R-3m", "property": "plasma frequency and Fermi velocity", "method": {"name": "r²SCAN", "program": "The DFT code and BoltzTraP2 26.3.1", "known_error": "In our tests on 28 metals, its plasma frequencies missed the measured ones by 13% in the median and were mostly too high, most of all in the magnets Fe and FeSn, at 1.7 and 2.6 times the measured."}, "notes": ["BoltzTraP2 interpolated the bands from 420 irreducible k-points. The sums over the Fermi surface are at 300 K, without spin–orbit coupling. The plasma frequency is Drude's, unscreened. All electrons are taken to have one mean free path λ, which isn't calculated. Correlations that make electrons heavier are left out."], "structure": {"cell": {"a": 2.7, "c": 69.597}, "sites": [["Pd", "3a", 0, 0, 0], ["Pd", "6c", 0, 0, 0.2726], ["Pt", "6c", 0, 0, 0.4552], ["Cu", "6c", 0, 0, 0.091], ["Cu", "6c", 0, 0, 0.1806], ["Cu", "6c", 0, 0, 0.3637]], "relaxed_in": "r²SCAN", "starting_structure": "a calculated one from the Alexandria database"}, "values": {"plasma_frequency_eV": 6.36, "rms_fermi_velocity_1e5_m_per_s": 6.98, "resistivity_times_mean_free_path_1e-16_ohm_m2": 9.02, "lowest_plasma_frequency_eV": 4.55, "highest_plasma_frequency_eV": 7.09, "resistivity_times_mean_free_path_along_best_axis_1e-16_ohm_m2": 7.05, "resistivity_times_mean_free_path_along_worst_axis_1e-16_ohm_m2": 20.4}, "ground_state": {"method": "r²SCAN", "program": "dft", "energy_above_hull_meV_per_atom": 37, "magnetic_order": "none"}, "notes_on_the_results": {"notes": ["The plasma frequency is 7.09 eV in the ab plane and 4.55 along c, with a root mean square of 6.36. On their own k-mesh, these sums have 0.42 states per eV and atom at the Fermi level.", "The resistivity times λ is 7.05 × 10⁻¹⁶ Ω m² in the ab plane and 20.4 along c, with a harmonic mean of 9.02."]}, "run_times": {"this_property": ["r²SCAN single point with band energies (11 atoms, 400 k-points, bands at 65 k-points): 21 s on 4 vCPUs (AMD EPYC).", "r²SCAN single point with band energies, 4 runs (11 atoms, 400 k-points): from 10 s (bands at 154 k-points) to 20 s (bands at 320 k-points) on 16 vCPUs (AMD EPYC), summing to 68 s.", "BoltzTraP2, band interpolation and Boltzmann transport, 3 runs (11 atoms, 16 bands): from 15 s (65 irreducible k-points) to 24 s (420 irreducible k-points) on 4 vCPUs (AMD EPYC), summing to 60 s.", "Together these used 24 vCPU-minutes."]}}